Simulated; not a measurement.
{"formula": "Mn", "space_group": "Im-3m", "property": "phonon-limited electrical resistivity", "method": {"name": "An attempt at harmonic phonons and their coupling to the electrons by linear response in r²SCAN, without spin–orbit coupling", "program": "dft", "known_error": "In our tests, several metals that have been made had an imaginary phonon in PBEsol, and of the 48 that didn't, three had one in r²SCAN."}, "notes": ["The run wasn't on the structure given, but on the one to which it relaxes again in r²SCAN without moments.", "The remaining notes are on the crystal's structure and ground state.", "r²SCAN can give a metal moments that are too large, or that the real one lacks, and can choose the wrong order.", "r²SCAN's large moments on Mn made several metals' volumes over 5% too large in our tests."], "values": {"resistivity_300K_microohm_cm": null}, "structure": {"cell": {"a": 3.102}, "sites": [["Mn", "2a", 0, 0, 0]], "relaxed_in": "r²SCAN", "starting_structure": "a calculated one from the Open Quantum Materials Database"}, "ground_state": {"method": "r²SCAN", "program": "dft", "energy_above_hull_meV_per_atom": 0, "magnetic_order": "antiferromagnetic"}, "notes_on_the_results": {"notes": ["No value is given. The ground state has moments, which a run in PBEsol didn't keep, and this calculation is of the crystal without them.", "In r²SCAN it has an imaginary harmonic phonon, of 16.3i meV at q = (0.5, 0.5, 0) in the reciprocal axes of the cell that is given. The crystal may distort, or be held by its atoms' own motion, or the functional may be wrong. In that phonon, Mn has 100% of the atoms' mean square displacement. Of the mean square motion between Mn and its nearest neighbours (Mn), nearly all is across the bonds.", "The remaining notes are on the crystal's structure and ground state.", "The crystal's relaxation began in space group P6_3/mmc with 4 atoms in the primitive cell, and didn't keep that symmetry, though it ended within 0.03 Å of some that it had lacked."]}, "run_times": {"this_property": ["r²SCAN single point (1 atom, 9×9×9 k-mesh): 3 s on 4 vCPUs (Intel Xeon).", "r²SCAN relaxation, 3 runs (1 atom): from 9 s (21×21×21 k-mesh, 4 steps) to 11 s (19×19×19 k-mesh, 7 steps) on 4 vCPUs (Intel Xeon), summing to 30 s.", "r²SCAN DFPT electron–phonon coupling with its ground state, Boltzmann resistivity and Eliashberg equations, stopped early after an imaginary phonon (1 atom, 18×18×18 k-mesh, 6×6×6 q-mesh): 44 s on 16 vCPUs (Intel Xeon).", "Together these used 14 vCPU-minutes."]}}